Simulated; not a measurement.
{"formula": "Sr3Pt4Sn4", "space_group": "I-43m", "property": "orbital make-up of the electronic states", "method": {"name": "r²SCAN, with Löwdin's projections of the states", "program": "our DFT code", "known_error": "In our tests on 61 crystals, our DFT code and VASP agreed within 0.05 eV on a centre and 1 point on a share nine times in ten, but another choice of orbitals often changes a share by 10 to 60% of itself, and typically moves a centre by 0.1 eV, or by 0.3 for an early metal's d and 0.7 for a metal's p."}, "notes": ["Our DFT code projects the states on free atoms' orbitals, made orthogonal by Löwdin's method, and our own script averages over energy, so counts and shares are approximate.", "A shell's centre is the mean energy of the middle 80% of its filled states, over all its element's atoms, and its marks are the means around their 10% and 90% points. Its count includes its share of the bonds, so a formally empty shell has one too.", "Energies are from the Fermi level, and states are counted down to −12 eV, or −17 for Sn 5s and Sn 5p. A shell may have gaps between its marks, so its centre is a mean and needn't be a level. Weight in a distant band can pull a mark far out, and the centre too.", "Densities of states are of both spins, and are converged to about 5%, except beside narrow peaks and in dips. Those at the Fermi level are averaged over about 0.1 eV, so beside a steep edge they take in its tail.", "The rest of the states lies in shells that aren't named, such as most elements' outer s, or in no orbital, as between the atoms. Most metals' empty p shells aren't projected on, so their neighbours' counts and shares take in part of that weight.", "The empty d shell of Sr is projected on for the shares, and not for the counts.", "The d shell of Sr is wide enough to take in part of the neighbours' states, so its weight at the Fermi level can be too high.", "These states are calculated without spin–orbit coupling, which would split Pt 5d and Sn 5p."], "structure": {"cell": {"a": 8.311}, "sites": [["Sr", "6b", 0, 0.5, 0.5], ["Pt", "8c", 0.1746, 0.1746, 0.1746], ["Sn", "8c", 0.3529, 0.3529, 0.3529]], "relaxed_in": "r²SCAN", "starting_structure": "a calculated one from the Open Quantum Materials Database"}, "values": {"filled_shells": {"Pt 5d": {"electrons_per_atom": 9.2, "centre_eV": -3.32, "lower_mark_eV": -4.7, "upper_mark_eV": -2.1}, "Sn 5s": {"electrons_per_atom": 1.5, "centre_eV": -7.68, "lower_mark_eV": -9.9, "upper_mark_eV": -2.3}, "Sn 5p": {"electrons_per_atom": 3.0, "centre_eV": -3.08, "lower_mark_eV": -5.8, "upper_mark_eV": -0.4}}, "states_at_the_fermi_level_per_eV_per_atom": 0.63, "mean_states_per_eV_per_atom_in_ranges_from_the_fermi_level": {"−1.5 to 0 eV": 0.45, "−0.3 to 0 eV": 0.5, "0 to 0.3 eV": 0.5, "0 to 1.5 eV": 0.34}, "shares_at_the_fermi_level_percent": {"Sn 5p": 39, "Sr 4d": 31, "Pt 5d": 17, "Sn 5s": 3, "the rest": 10}, "states_at_the_fermi_level_per_eV_per_atom_of_its_element": {"Sr 4d": 0.71, "Pt 5d": 0.29, "Sn 5s": 0.044, "Sn 5p": 0.68}}, "ground_state": {"method": "r²SCAN", "program": "our DFT code", "energy_above_hull_meV_per_atom": 87, "magnetic_order": "none"}, "notes_on_the_results": {"notes": ["Within 1.5 eV of the Fermi level the density of states, per eV and atom and averaged over about 0.1 eV, is highest (0.64) at −0.05 eV. It stays above half of that from −0.23 to +0.42 eV. Within 1.5 eV of the Fermi level it is lowest (0.19) at +1.25 eV."]}, "run_times": {"this_property": ["Our DFT code, r²SCAN single point with density of states, 2 runs (11 atoms, 6×6×6 k-mesh, 11×11×11 k-mesh for the density of states): 27 to 35 s each on 16 vCPUs (Intel Xeon).", "Of these, the runs added for the analysis of the shells (methods run: r²SCAN) used 7.2 vCPU-minutes.", "Of these, the runs added for the analysis of the Fermi level (methods run: r²SCAN) used 9.3 vCPU-minutes.", "A calculation may also rest on runs that weren't added for it."]}}